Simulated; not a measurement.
{"formula": "ZnSiP2", "space_group": "I-42d", "property": "spin–orbit splittings at the band edges", "method": {"name": "r²SCAN with spin–orbit coupling", "program": "dft", "known_error": "In our tests on 11 semiconductors with no atom heavier than tellurium, r²SCAN's split-off energies were typically 5% under the measured ones (in Carrier and Wei, arXiv:cond-mat/0403409), while its gaps are usually too narrow, and its spin splittings have had only one test against measurement (Sakano et al., arXiv:1205.3005)."}, "notes": ["The bands, and so the gap, were made self-consistent with spin–orbit coupling, with no atom moved.", "The remaining notes are on the crystal's structure and ground state.", "The gap in r²SCAN is typically 20 to 30% too narrow, by our tests."], "structure": {"cell": {"a": 5.377, "c": 10.466}, "sites": [["Zn", "4a", 0, 0, 0], ["Si", "4b", 0, 0, 0.5], ["P", "8d", 0.2668, 0.25, 0.125]], "relaxed_in": "r²SCAN", "starting_structure": "a calculated one from the Open Quantum Materials Database"}, "values": {"r²SCAN_gap_without_the_coupling_eV": 1.55, "r²SCAN_gap_with_the_coupling_eV": 1.55, "valence_top_at": "Γ", "conduction_bottom_at": "Γ", "valence_spin_splitting_meV": 0, "valence_spin_splitting_coefficient_α_eV_Å": 0.06, "conduction_spin_splitting_meV": 0, "conduction_spin_splitting_coefficient_α_eV_Å": "under 0.05"}, "measured": ["Measured: band gap 2.07 eV (chalcopyrite).", "Measured: band gap 2.1 eV (chalcopyrite, earlier experiments on single crystals).", "Measured: band gap 2.13 eV (chalcopyrite, 300 K, pseudodirect, undoped)."], "ground_state": {"method": "r²SCAN", "program": "dft", "energy_above_hull_meV_per_atom": 0, "magnetic_order": "none"}, "notes_on_the_results": {"notes": ["Without the coupling, the valence edge at Γ has three levels within 130 meV. With it, the second pair of levels there lies 115 meV lower than the first, and the third 157 meV lower. The closest fit to one threefold level has a split-off energy of 56 meV. That doesn't count as a value, since unrelated levels can fit an energy so far under their spread by chance.", "Without the coupling, the conduction edge isn't a threefold level that lies clear of the other bands, so it gets no split-off energy.", "Spins at the valence edge: the band's two branches lie within 1 meV of each other. Near Γ they part by 2αk, with a linear coefficient α of 0.06 eV Å across [0 0 1] and next to nothing along it. The spins turn the opposite way to k as k goes round the point, in Dresselhaus's pattern. Their component along any one axis makes up at most 50% of their squared length, with each direction of k weighted by its splitting squared.", "Spins at the conduction edge: the band's two branches lie within 1 meV of each other. Near Γ they have no splitting that is linear in k, or one with a coefficient under 0.05 eV Å."]}, "run_times": {"this_property": ["r²SCAN+SOC single point with band energies (8 atoms, 75 k-points, with a search for the band edges): 35 s on 16 vCPUs (Intel Xeon)."]}}